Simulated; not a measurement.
{"formula": "CaPd4AuSn2", "space_group": "R-3m", "property": "optical response and colour of a metal", "method": {"name": "r²SCAN", "program": "dft", "known_error": "In our tests on 21 metals, its reflectance near 633 nm missed the measured one by 4 percentage points in the median, but by 19 to 28 in copper, TiN and AuAl₂, and in an earlier test by 38 in VN."}, "notes": ["The spectrum is that of independent particles, without local fields or spin–orbit coupling. The free electrons' damping isn't calculated, but taken as 0.1 eV. The transitions between bands are smeared by 0.1 eV, and their lifetimes, which would smooth peaks and dips, are left out.", "A reflectance is a flat surface's at normal incidence, and the colour is that of its mirror reflection in daylight. They and ε are means over polarisations. The film is free-standing and has that mean ε, and the sunlight is AM1.5G. The sphere is far smaller than the wavelength, and a value for a range is a mean over photon energy. The dip is the lowest clear local minimum from 390 to 750 nm, and its place is only rough.", "The lowest plasmon is taken as the first energy at which ε₁ rises through zero with an ε₂ under 2, or under 5 if that zero is sharp. The strongest peak of energy loss can lie far higher. Over 8 eV ε₁ often grazes zero, so the plasmon can be many eV wide, and another zero could have counted. Its energy hasn't been tested against measurement."], "structure": {"cell": {"a": 4.627, "c": 23.272}, "sites": [["Ca", "3a", 0, 0, 0], ["Pd", "6c", 0, 0, 0.1261], ["Pd", "6c", 0, 0, 0.3841], ["Au", "3b", 0, 0, 0.5], ["Sn", "6c", 0, 0, 0.248]], "relaxed_in": "r²SCAN", "starting_structure": "a calculated one from the Alexandria database"}, "values": {"unscreened_plasma_energy_of_free_electrons_eV": 5.47, "least_unscreened_plasma_energy_over_polarisations_eV": 3.72, "polarisation_of_plasmon_and_onset": "across c", "lowest_plasmon_eV": 11.96, "interband_onset_eV": null, "reflectance_percent": {"450 nm": 39, "550 nm": 42, "633 nm": 48, "650 nm": 51}, "permittivity_at_633_nm": {"ε1": -1.6, "ε2": 10}, "dip_in_reflectance": {"wavelength_nm": 480, "reflectance_percent": 38}, "interband_ε2": {"0.5 eV": 62, "0.75 eV": 38, "1 eV": 19, "1.25 eV": 13, "1.5 eV": 9.7, "2 eV": 10, "3 eV": 11, "5 eV": 6.5}, "plasmonic_quality_−ε1/ε2_at_633_nm": 0.16, "colour_CIELAB": {"L*": 71, "a*": 4, "b*": 5, "C*": 6}, "sunlight_absorbed_by_an_opaque_piece_percent": 38, "daylight_through_a_10_nm_film_percent": 40, "width_of_hyperbolic_range_eV": 0.0, "absorption_of_a_small_sphere_in_water_um2_per_um3": {"400 to 700 nm": 23, "700 to 1350 nm": 6.4}, "mean_interband_ε2_from_800_to_2500_nm": 25}, "ground_state": {"method": "r²SCAN", "program": "dft", "energy_above_hull_meV_per_atom": 107, "magnetic_order": "none"}, "notes_on_the_results": {"notes": ["The free electrons' plasma energy is 5.47 eV (6.2 across c and 3.7 along c). The plasmon is given for light polarised across c, where the crystal conducts best. That polarisation's ε₁ first rises through zero at 2.25 eV, but with an ε₂ of 7.3 that is too damped to count as a plasmon. The lowest zero that is sharp, or has little loss, is the plasmon at 11.96 eV.", "Up to 8 eV, the mean ε₂ of the transitions between bands has a local peak of 11 at 3.1 eV. For light polarised across c, the ε₂ of the transitions between bands is already over 1 at 0.3 eV, the lowest energy that is looked at, so no onset is given. A clear window, in which it stays under 1 just above the plasmon, is looked for only where the plasmon lies under 5 eV.", "At 633 nm, by axis, ε is −3.0 + 6.6i across c and 1.2 + 17i along c. Depending on the polarisation, it reflects 48% across c and 50% along c, a contrast of 2 points.", "Between 0.5 and 5 eV, a small sphere of it in water absorbs with its most prominent peak at 1.91 eV, where its cross-section for each volume is 25 μm² per μm³ and ε is −3.7 + 6.4i for the polarisation that absorbs most. By 5 eV that cross-section has risen further, to 63. The sphere's plasmon needs ε₁ near −3.5 and a small ε₂.", "From 2.25 eV to 3.47 eV, ε₁ is negative for one polarisation and positive for another, and that is the widest of several such stretches. But to count as hyperbolic it has to be larger in size than ε₂ in both, and no such range is 0.05 eV wide. Within that stretch it comes nearest at 3.17 eV, where ε is 2.4 + 12i across c and −2.1 + 11i along c."]}, "run_times": {"this_property": ["r²SCAN single point with independent-particle optics (8 atoms, 500 k-points, 134 bands, k·p interpolation between the k-points): 2.0 min on 4 vCPUs (Intel Xeon)."]}}